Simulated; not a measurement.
{"formula": "CsKCaCl4", "space_group": "I4mm", "property": "relaxed structure and formation energy", "method": {"name": "r²SCAN+rVV10", "program": "dft"}, "notes": ["A learned potential took the relaxation's first steps, and DFT finished it. No distortion of lower symmetry was looked for, except any that an order of spins or orbitals brings, so the crystal may be unstable against one.", "The hull is built from a list of measured and predicted phases of these elements, in the same method. Most of those were relaxed by a learned potential and then loosely by DFT, which in a few left the potential's cell as it was.", "A label such as Cl1 counts that element's sites, in the structure's order.", "The formation energy is relative to bcc Cs, bcc K, fcc Ca and Cl₂ molecules.", "Our list of phases has no other structure of this formula, so none was compared.", "The gap of a halide in r²SCAN+rVV10 is typically 25 to 35% too narrow, by our tests."], "structure": {"cell": {"a": 5.294, "c": 16.515}, "sites": [["Cs", "2a", 0, 0, 0], ["K", "2a", 0, 0, 0.2826], ["Ca", "2a", 0, 0, 0.6406], ["Cl", "2a", 0, 0, 0.4753], ["Cl", "2a", 0, 0, 0.8028], ["Cl", "4b", 0, 0.5, 0.1479]], "relaxed_in": "r²SCAN+rVV10", "before_relaxation": {"source": "a calculated one from the Alexandria database", "space_group": "I4mm", "cell": {"a": 5.407, "c": 16.792}, "sites": [["Cs", "2a", 0, 0, 0], ["K", "2a", 0, 0, 0.2858], ["Ca", "2a", 0, 0, 0.6426], ["Cl", "2a", 0, 0, 0.4782], ["Cl", "2a", 0, 0, 0.8032], ["Cl", "4b", 0, 0.5, 0.1487]]}}, "values": {"formation_energy_eV_per_atom": -2.522, "energy_above_hull_meV_per_atom": 54, "cohesive_energy_eV_per_atom": 3.83, "band_gap_eV": 5.57, "gap_is_direct": false, "least_direct_gap_eV": 5.68, "density_g_per_cm3": 2.54, "volume_Å3_per_atom": 33.06, "magnetic_order": "none", "dimensions_of_bonding": 3, "is_polar": true, "nearest_neighbours_Å": {"Ca–Cl": 2.65, "K–Cl": 3.18, "Cs–Cl": 3.26}, "neighbours": {"Cs": "9 Cl (1 at 3.26, 4 at 3.60 and 4 at 3.77 Å)", "K": "9 Cl (1 at 3.18, 4 at 3.46 and 4 at 3.76 Å)", "Ca": "6 Cl (4 at 2.65, 1 at 2.68 and 1 at 2.73 Å) [CaCl₆ octahedron]", "Cl1": "1 Ca at 2.73 Å, 1 K at 3.18 Å and 4 Cs at 3.77 Å", "Cl2": "1 Ca at 2.68 Å, 1 Cs at 3.26 Å and 4 K at 3.76 Å", "Cl3": "2 Ca at 2.65 Å (175° apart), 2 K at 3.46 Å and 2 Cs at 3.60 Å"}, "lowest_mixture_of_other_formulas": [{"formula": "CsCaCl3", "space_group": "Pm-3m", "share_of_atoms": 0.714, "formation_energy_eV_per_atom": -2.691, "structure_is_from": "the Materials Project"}, {"formula": "KCl", "space_group": "Fm-3m", "share_of_atoms": 0.286, "formation_energy_eV_per_atom": -2.288, "structure_is_from": "the Materials Project"}], "energy_above_that_mixture_meV_per_atom": 54}, "notes_on_the_results": {"notes": ["Through its 6 Cl, Ca shares corners with 4 Ca (Ca–Cl–Ca 175°). That count leaves out Cs and K.", "No moments survive from a start with parallel spins.", "The band gap is indirect, from the zone-boundary point k = (0.5, 0.5, 0) to Γ. The least direct gap lies at Γ. Here k is in the reciprocal axes of the conventional cell."], "on_the_method": {"known_error": "On compounds with a large volume per atom in our tests, it missed measured formation enthalpies by 0.06 eV per atom and volumes by 1.7% on average. Its competing phases and elements may have used any of our builds. Put on one zero, their energies agreed within 0.13 meV per atom in nine of ten, but about one magnetic run in fifty ended in another state."}}, "run_times": {"relaxation_and_ground_state": ["The learned potential PET-MAD, first guess at the structure, which DFT may not use (7 atoms): 20 s on 4 vCPUs (AMD EPYC).", "r²SCAN+rVV10 single point, 2 runs (7 atoms): 11 s (36 k-points, spin-polarised) and 13 s (147 k-points) on 4 vCPUs (Intel Xeon).", "r²SCAN+rVV10 relaxation (7 atoms, 36 k-points, 5 steps): 13 s on 4 vCPUs (Intel Xeon).", "r²SCAN+rVV10 single point with band energies, 2 runs (7 atoms, 36 k-points): 10 s (bands at 14 k-points) and 20 s (bands at 50 k-points) on 4 vCPUs (Intel Xeon).", "Together these used 5.8 vCPU-minutes."]}}